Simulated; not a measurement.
{"material": "amorphous SiO₂/largely crystalline HfO₂ with an oxide layer of 75% Dy and 25% Ta", "family": "dipole layers between amorphous silica and largely crystalline hafnia", "design": {"dopant": "Dy", "codopant": "Ta", "share": 25}, "added_cations_1e14_per_cm2": {"Dy": 5.44, "Ta": 1.81}, "method": "Learned potentials made this structure. NEP89 quenched the two films, and PET-MAD relaxed them, and then, with every mass set to 25 u, melted the middle of the stack at 5000 K, held it at 3200 K for 4.5 ps, cooled it to 1400 K in 9 ps and then to 100 K, and relaxed it. r²SCAN in our DFT code at 500 eV (PAW, Γ point, dipole correction) then relaxed it for up to 12 steps, towards 0.12 eV/Å. Atoms tagged 0 stayed where the potentials put them, and those tagged 2 moved as one body. The undoped stacks' and crystalline oxides' values were calculated beforehand in our DFT code, with the same PAW files. A threshold shift is the vacuum step of a blank, which is the same stack with a layer of HfO₂, less this stack's. The learned potential is poor for open 4f shells, so it melted Y in place of Dy, and only the DFT relaxation tells the two apart. There Dy is trivalent, with its 4f electrons held in the core, so their levels are left out of the gap.", "check_against_measurements": "This method missed its check: for six elements, differences between mean shifts were 0.32 V off, where 0.25 was allowed and predicting no change gives 0.44. That supports a large change's direction, and not its size. The other quantities are unchecked. Measured with Dy alone, in other stacks: about −0.25 V from a 1 nm cap, of which an unknown share reached the interface (Van Elshocht et al., Journal of Vacuum Science and Technology B 27, 209, 2009).", "limits": "There is no silicon channel, gate metal or fixed charge, and the layer was put at the interface by hand. The potentials have no explicit long-range electrostatics. PET-MAD's energies favour large dipoles more than r²SCAN's do, so it probably exaggerates differences between layers. The slab's free faces can set its gap. The melt's height is fixed by an assumed volume for each oxide, which the added thickness mostly repeats.", "note": "This is one small glass. Its step scatters from glass to glass by 0.6 to 1.2 V, depending on the layer, so only the mean of many is a prediction. A state's shares are as our DFT code divides it among the atoms, and another division would give other shares.", "caution": "Some of these results are doubtful; see the notes after them.", "zero_of_the_shifts": "The blank only adds HfO₂ to HfO₂, which should shift nothing, yet its vacuum step lies 0.26 ± 0.05 V from that of the stack with no layer, for an unknown cause. So the zero of these shifts is unsure by about that much, and those from the blank were mostly more negative than the measured ones.", "threshold_shift_of_all_cells_V": {"mean": -0.302, "standard_error": 0.072, "cells": 127, "mean_from_the_stack_with_no_layer": -0.039}, "r2SCAN": {"vacuum_step_hafnia_less_silica_eV": -1.299, "slab_gap_eV": 4.104, "highest_filled_state_shares": {"O": 0.95, "Si": 0.0, "Hf": 0.02, "Dy": 0.02, "Ta": 0.0}, "lowest_empty_state_shares": {"O": 0.34, "Si": 0.01, "Hf": 0.07, "Dy": 0.02, "Ta": 0.57}, "threshold_shift_V": 0.197, "largest_force_left_eV_per_angstrom": 0.074, "dopants": {"Dy": {"effective_coordination_number": 4.95, "oxygen_bond_angstrom": 2.26, "share_of_its_oxygens_on_Si": 0.39, "share_of_its_oxygens_on_Hf": 0.48}, "Ta": {"effective_coordination_number": 4.53, "oxygen_bond_angstrom": 1.917, "share_of_its_oxygens_on_Si": 0.22, "share_of_its_oxygens_on_Hf": 0.44}}, "Si_O_Si_bridges": 44, "oxygens_on_one_Si": 8, "O_O_bonds": 0}, "structure_from_the_learned_potentials": {"cell_angstrom": [10.5, 10.5, 29.0], "elements": "O Si O Si O O Si Si O Si O Si O O O O Si O O O O Si Si O O O Si O O O O O Si O O O O Si O O O O Si O O Si Si Si O O O Si O O Si O O O O O O Si Si O O O O O Si Si Si Si O O O O O Hf O Hf O Hf O O O O Hf O O O Hf O O O Hf Hf O O O O O Hf O O O Hf O O O O O Hf Hf Hf Hf Hf Hf O O Hf O O O O Hf Hf O Hf O O Hf O Hf O O O O Hf Hf Hf O O O O O Dy O O O O Dy O O Dy Dy O O Dy O O O O Dy Ta Ta O", "tags": "1100011110000011101010000110011010101000100101000000110010011111111111001212111211112212122112111112212212221221121221222122121222221111221212111111111111111111111111", "positions_angstrom": [[3.853, 9.622, 14.671], [7.352, 2.051, 12.677], [5.775, 4.204, 5.393], [0.482, 7.724, 6.036], [7.397, 4.171, 7.403], [2.959, 3.61, 9.721], [6.179, 1.058, 10.186], [5.598, 7.575, 12.433], [7.024, 3.637, 12.587], [7.151, 4.893, 5.956], [1.87, 5.605, 8.271], [2.647, 4.184, 8.282], [4.549, 8.046, 6.294], [10.038, 4.964, 7.268], [6.863, 2.362, 9.474], [6.582, 5.242, 10.423], [6.352, 6.684, 9.688], [0.224, 9.252, 5.492], [7.696, 7.588, 9.434], [6.677, 8.81, 7.407], [4.622, 1.043, 9.826], [1.114, 0.074, 5.944], [10.056, 5.0, 5.636], [2.691, 8.866, 8.197], [0.391, 0.531, 7.312], [2.0, 4.613, 11.839], [3.158, 3.589, 11.297], [0.072, 7.45, 7.612], [1.223, 1.496, 5.163], [10.474, 5.683, 9.877], [0.599, 0.769, 11.898], [8.544, 4.627, 5.132], [2.029, 9.52, 9.53], [0.797, 4.043, 5.156], [3.034, 2.013, 11.67], [3.434, 2.932, 5.447], [6.868, 10.174, 9.722], [5.918, 7.465, 6.925], [4.088, 4.281, 7.546], [10.306, 6.548, 5.154], [6.334, 8.605, 16.623], [8.363, 1.619, 7.498], [0.286, 5.98, 8.292], [10.468, 3.318, 11.002], [2.669, 10.062, 5.998], [6.076, 4.747, 11.906], [9.507, 0.617, 8.12], [7.537, 9.067, 8.752], [5.611, 6.534, 8.217], [2.092, 7.518, 5.984], [8.942, 9.605, 8.225], [4.738, 3.371, 6.35], [0.472, 3.864, 15.17], [9.749, 1.192, 9.624], [7.131, 2.637, 7.887], [1.788, 3.089, 7.41], [10.422, 5.704, 12.533], [5.706, 2.26, 7.12], [6.842, 6.506, 5.988], [6.266, 1.224, 11.799], [2.992, 9.751, 10.968], [10.094, 1.729, 11.116], [3.44, 8.088, 14.233], [5.573, 7.579, 10.8], [4.57, 4.152, 11.806], [0.766, 8.772, 10.125], [6.528, 8.507, 13.337], [2.081, 0.684, 9.341], [3.186, 0.843, 10.539], [0.362, 4.864, 11.252], [1.808, 2.898, 5.772], [3.081, 8.616, 6.632], [9.183, 10.086, 16.346], [1.952, 9.038, 23.864], [8.801, 2.737, 19.692], [5.452, 9.036, 23.86], [5.404, 5.446, 20.234], [0.092, 6.847, 19.638], [8.67, 7.952, 19.301], [3.703, 2.639, 23.426], [0.255, 8.381, 18.033], [3.708, 1.604, 19.748], [0.257, 0.498, 18.28], [2.454, 1.819, 15.432], [3.705, 4.108, 22.035], [7.204, 4.107, 22.044], [5.29, 4.188, 18.582], [1.961, 6.595, 23.809], [1.873, 7.952, 19.923], [0.202, 4.111, 22.048], [7.202, 2.634, 23.431], [9.611, 9.178, 13.854], [5.342, 0.211, 20.107], [8.952, 6.594, 23.816], [3.69, 6.926, 19.712], [0.048, 1.859, 19.761], [8.658, 2.952, 16.164], [1.81, 8.063, 13.942], [2.13, 0.198, 20.147], [1.956, 3.787, 23.856], [7.206, 1.382, 21.845], [5.491, 9.404, 18.302], [3.711, 6.636, 21.85], [0.195, 1.385, 21.85], [1.925, 5.497, 20.211], [5.455, 5.226, 22.332], [0.2, 9.357, 22.05], [7.205, 6.635, 21.854], [3.918, 6.879, 15.174], [3.701, 9.356, 22.044], [8.95, 3.786, 23.864], [9.768, 4.934, 16.418], [1.977, 4.228, 18.63], [3.704, 7.888, 23.437], [1.964, 9.478, 18.526], [0.202, 7.89, 23.444], [8.952, 5.226, 22.34], [6.634, 5.661, 18.013], [5.454, 1.342, 23.796], [7.203, 7.887, 23.44], [3.701, 1.382, 21.844], [9.02, 0.234, 20.191], [7.205, 9.354, 22.046], [5.454, 6.592, 23.81], [9.104, 9.726, 18.362], [0.201, 2.638, 23.434], [5.682, 7.946, 19.649], [5.453, 10.47, 22.327], [0.204, 6.637, 21.858], [8.95, 9.038, 23.868], [1.951, 10.474, 22.333], [5.45, 3.784, 23.857], [7.244, 6.563, 19.725], [3.666, 8.358, 18.216], [5.434, 2.787, 20.076], [8.975, 5.595, 20.241], [1.951, 1.346, 23.801], [8.951, 10.474, 22.334], [7.166, 1.61, 19.725], [1.956, 5.227, 22.334], [1.884, 9.91, 16.436], [8.949, 1.344, 23.807], [0.322, 5.553, 18.144], [3.658, 5.518, 18.258], [3.626, 3.015, 18.194], [1.455, 5.487, 14.064], [3.781, 0.335, 17.966], [6.035, 6.032, 12.897], [8.771, 1.71, 12.063], [5.382, 1.143, 15.937], [6.175, 6.438, 15.894], [5.858, 4.11, 15.768], [7.304, 1.526, 14.229], [7.635, 9.708, 14.724], [0.274, 8.522, 15.628], [1.901, 2.79, 20.058], [0.419, 6.404, 15.632], [0.656, 9.191, 12.244], [8.266, 5.997, 15.803], [6.599, 2.655, 17.906], [4.036, 7.81, 12.751], [7.232, 0.079, 18.323], [0.255, 1.808, 16.144], [6.778, 2.578, 16.008], [3.541, 0.487, 15.961], [0.504, 3.026, 17.87]]}, "structure_after_r2SCAN": {"cell_angstrom": [10.5, 10.5, 29.0], "elements": "O Si O Si O O Si Si O Si O Si O O O O Si O O O O Si Si O O O Si O O O O O Si O O O O Si O O O O Si O O Si Si Si O O O Si O O Si O O O O O O Si Si O O O O O Si Si Si Si O O O O O Hf O Hf O Hf O O O O Hf O O O Hf O O O Hf Hf O O O O O Hf O O O Hf O O O O O Hf Hf Hf Hf Hf Hf O O Hf O O O O Hf Hf O Hf O O Hf O Hf O O O O Hf Hf Hf O O O O O Dy O O O O Dy O O Dy Dy O O Dy O O O O Dy Ta Ta O", "tags": "1100011110000011101010000110011010101000100101000000110010011111111111001212111211112212122112111112212212221221121221222122121222221111221212111111111111111111111111", "positions_angstrom": [[3.281, 9.713, 14.413], [7.169, 2.121, 12.595], [5.775, 4.204, 5.393], [0.482, 7.724, 6.036], [7.397, 4.171, 7.403], [2.835, 3.593, 9.725], [6.099, 1.095, 10.092], [5.072, 7.534, 12.359], [6.892, 3.718, 12.55], [7.151, 4.893, 5.956], [1.87, 5.605, 8.271], [2.647, 4.184, 8.282], [4.549, 8.046, 6.294], [10.038, 4.964, 7.268], [6.864, 2.394, 9.47], [6.454, 5.304, 10.456], [6.247, 6.736, 9.718], [0.224, 9.252, 5.492], [7.617, 7.64, 9.546], [6.677, 8.81, 7.407], [4.554, 1.198, 9.689], [1.114, 0.074, 5.944], [10.056, 5.0, 5.636], [2.691, 8.866, 8.197], [0.391, 0.531, 7.312], [1.877, 4.57, 11.868], [2.999, 3.522, 11.3], [0.072, 7.45, 7.612], [1.223, 1.496, 5.163], [10.417, 5.62, 9.837], [0.333, 0.598, 11.918], [8.544, 4.627, 5.132], [2.066, 9.47, 9.566], [0.797, 4.043, 5.156], [2.888, 1.938, 11.636], [3.434, 2.932, 5.447], [6.81, 10.205, 9.661], [5.918, 7.465, 6.925], [4.088, 4.281, 7.546], [10.306, 6.548, 5.154], [5.744, 8.829, 16.388], [8.363, 1.619, 7.498], [0.286, 5.98, 8.292], [10.393, 3.275, 11.037], [2.669, 10.062, 5.998], [5.865, 4.753, 11.875], [9.507, 0.617, 8.12], [7.537, 9.067, 8.752], [5.611, 6.534, 8.217], [2.092, 7.518, 5.984], [8.942, 9.605, 8.225], [4.738, 3.371, 6.35], [-0.036, 4.026, 14.948], [9.666, 1.177, 9.639], [7.131, 2.637, 7.887], [1.788, 3.089, 7.41], [10.294, 5.803, 12.414], [5.706, 2.26, 7.12], [6.842, 6.506, 5.988], [6.142, 1.234, 11.709], [3.19, 9.744, 10.807], [9.969, 1.7, 11.144], [2.826, 8.211, 13.944], [5.359, 7.613, 10.764], [4.457, 4.004, 11.726], [0.808, 8.678, 10.1], [5.829, 8.37, 13.491], [1.967, 0.64, 9.365], [3.165, 0.843, 10.45], [0.272, 4.841, 11.239], [1.808, 2.898, 5.772], [3.081, 8.616, 6.632], [8.555, 10.292, 16.029], [1.22, 9.365, 23.503], [8.095, 3.038, 19.319], [4.72, 9.363, 23.499], [4.68, 5.755, 19.872], [-0.632, 7.14, 19.303], [7.94, 8.249, 18.961], [2.971, 2.966, 23.065], [-0.456, 8.64, 17.709], [3.0, 1.906, 19.387], [-0.45, 0.76, 17.94], [1.844, 2.032, 15.033], [2.973, 4.435, 21.674], [6.472, 4.434, 21.683], [4.562, 4.5, 18.24], [1.229, 6.922, 23.447], [1.161, 8.271, 19.575], [-0.53, 4.438, 21.686], [6.47, 2.961, 23.069], [8.847, 9.143, 13.609], [4.631, 0.514, 19.742], [8.22, 6.921, 23.454], [2.964, 7.232, 19.354], [-0.659, 2.153, 19.399], [8.044, 3.218, 15.884], [1.203, 8.262, 13.662], [1.416, 0.514, 19.774], [1.224, 4.114, 23.495], [6.474, 1.709, 21.483], [4.8, 9.686, 17.977], [2.978, 6.963, 21.488], [-0.538, 1.712, 21.488], [1.208, 5.824, 19.866], [4.723, 5.552, 21.971], [-0.532, 9.684, 21.689], [6.473, 6.962, 21.492], [3.159, 6.945, 14.892], [2.969, 9.683, 21.682], [8.218, 4.113, 23.503], [9.194, 5.13, 16.11], [1.265, 4.514, 18.319], [2.972, 8.214, 23.075], [1.251, 9.772, 18.173], [-0.53, 8.217, 23.082], [8.22, 5.554, 21.978], [5.904, 5.948, 17.638], [4.721, 1.67, 23.435], [6.47, 8.214, 23.079], [2.969, 1.708, 21.483], [8.294, 0.545, 19.833], [6.472, 9.681, 21.684], [4.722, 6.919, 23.448], [8.382, 10.004, 18.027], [-0.531, 2.966, 23.073], [4.961, 8.248, 19.324], [4.721, 10.797, 21.966], [-0.528, 6.964, 21.497], [8.218, 9.365, 23.507], [1.219, 10.801, 21.972], [4.718, 4.111, 23.495], [6.517, 6.86, 19.355], [2.964, 8.661, 17.868], [4.716, 3.094, 19.724], [8.236, 5.905, 19.888], [1.218, 1.674, 23.439], [8.218, 10.801, 21.972], [6.459, 1.925, 19.367], [1.223, 5.554, 21.973], [1.169, 10.198, 16.068], [8.216, 1.67, 23.446], [-0.407, 5.791, 17.868], [2.92, 5.81, 17.918], [2.91, 3.303, 17.847], [1.213, 5.599, 14.066], [3.096, 0.629, 17.58], [5.562, 6.015, 12.85], [8.624, 1.785, 12.074], [4.736, 1.39, 15.553], [5.659, 6.682, 15.467], [5.317, 4.344, 15.294], [6.925, 1.608, 14.116], [6.973, 9.862, 14.564], [-0.393, 8.665, 15.355], [1.194, 3.1, 19.742], [-0.049, 6.56, 15.426], [-0.087, 9.013, 12.035], [7.75, 6.298, 15.527], [5.887, 2.978, 17.565], [3.484, 7.759, 12.513], [6.529, 0.408, 17.943], [-0.345, 1.978, 15.826], [6.173, 2.816, 15.701], [2.905, 0.696, 15.585], [-0.173, 3.27, 17.545]]}, "notes_on_the_results": {"known_limit": "Where our DFT code holds a lanthanide's 4f shell in the core, it uses pslibrary's PAW files with an added f projector. That projector was set by agreement with VASP, so a repeat in VASP isn't wholly independent. "}, "run_times": ["melt and quench of 2 cells with the learned potential PET-MAD, 64 runs (166 atoms): 2,088 to 6,981 s each on 4 vCPUs (AMD EPYC, Intel Xeon).", "r²SCAN relaxation in our DFT code, 127 runs (166 atoms): 126 to 1,321 s each on 16 vCPUs (AMD EPYC, Intel Xeon).", "HSE06 single point in our DFT code, 4 runs (166 atoms): 553 to 970 s each on 16 vCPUs (AMD EPYC, Intel Xeon)."]}